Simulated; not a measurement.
{"material": "amorphous Sn₄₈In₃₀Ga₂₂ oxide", "nominal_atomic_percent": {"Ga": 8.03, "In": 10.95, "O": 63.5, "Sn": 17.52}, "how_its_cells_were_made": "The learned potential PET-MAD-S 1.6 cooled 6 melts of about 100 atoms (starting temperature 3500 to 4000 K) at 77 to 88 K/ps, with its pressure corrected to DFT's, to 45% of their starting temperature, and then to 300 K in a few ps. VASP, in r²SCAN+rVV10 without spin, then relaxed each glass's atoms and volume at 0 K. Springs kept the hot anions from pairing. So fast a quench leaves more disorder than a real glass has, and the composition may really crystallise or unmix.", "cell": "Number 3 of 6. One cell's values scatter about the glass's.", "atoms_in_the_cell": {"Ga": 8, "In": 10, "O": 61, "Sn": 17}, "structure": {"method": "A learned potential's quench, last relaxed in r²SCAN+rVV10 by our DFT code.", "cubic_cell_side_angstrom": 10.608, "positions_angstrom": {"Ga": [[2.25, 4.61, 7.22], [3.55, 1.39, 2.22], [7.2, 10.46, 10.29], [2.99, 6.38, 9.51], [10.16, 7.71, 5.96], [9.6, 2.22, 5.09], [3.74, 9.04, 0.04], [3.89, 4.32, 4.54]], "In": [[7.73, 9.9, 5.06], [2.52, 8.6, 4.6], [9.32, 4.79, 0.94], [0.02, 8.49, 10.61], [2.21, 8.85, 7.88], [2.01, 1.49, 5.36], [7.75, 1.69, 2.59], [5.43, 1.86, 5.2], [2.39, 3.61, 0.91], [5.57, 7.29, 5.28]], "O": [[7.58, 6.9, 9.31], [7.69, 6.21, 1.56], [3.91, 0.81, 6.6], [3.96, 8.12, 1.74], [1.8, 7.01, 3.41], [8.77, 9.69, 9.61], [6.52, 0.97, 0.98], [10.04, 5.63, 2.7], [9.06, 9.48, 6.76], [0.91, 10.13, 0.98], [7.43, 3.52, 1.57], [2.21, 8.08, 9.96], [9.16, 0.63, 4.14], [2.02, 2.81, 7.18], [3.62, 1.73, 4.06], [0.26, 8.91, 8.58], [10.17, 6.49, 10.44], [4.51, 9.0, 4.27], [6.98, 8.39, 3.59], [4.6, 7.46, 9.76], [6.53, 0.53, 6.31], [1.79, 1.83, 2.03], [5.18, 5.68, 1.48], [4.36, 2.8, 1.21], [6.66, 8.55, 6.47], [3.72, 5.29, 8.16], [6.38, 0.45, 3.6], [6.34, 9.67, 8.81], [10.13, 1.52, 9.27], [9.39, 1.57, 6.8], [9.5, 1.01, 1.66], [7.36, 1.74, 9.42], [2.61, 5.61, 0.52], [5.49, 3.5, 3.76], [4.13, 10.48, 1.39], [6.45, 8.83, 0.79], [9.64, 4.25, 7.18], [0.58, 2.98, 4.61], [0.28, 3.5, 0.72], [10.0, 5.9, 5.24], [4.59, 6.01, 3.99], [9.1, 6.97, 7.32], [7.48, 5.91, 4.19], [2.61, 4.48, 2.99], [7.17, 3.4, 7.11], [4.74, 2.55, 8.82], [3.66, 10.19, 8.99], [3.93, 8.4, 6.74], [6.39, 5.76, 6.58], [2.16, 2.0, 10.02], [1.31, 5.74, 8.36], [8.24, 3.29, 4.51], [4.51, 3.56, 6.15], [1.48, 0.27, 7.21], [6.04, 4.64, 9.77], [1.31, 8.02, 6.16], [9.52, 8.5, 4.41], [8.85, 4.29, 9.59], [2.34, 5.08, 5.46], [9.55, 8.62, 1.87], [1.36, 10.33, 4.13]], "Sn": [[7.87, 8.45, 8.15], [10.19, 0.04, 7.92], [0.86, 5.11, 4.08], [5.94, 2.73, 10.55], [8.15, 4.87, 5.87], [5.5, 9.42, 2.52], [9.93, 5.7, 8.64], [3.36, 6.33, 2.28], [0.47, 1.5, 0.47], [8.67, 2.75, 8.32], [10.45, 10.18, 2.83], [6.46, 4.88, 2.77], [8.7, 7.23, 3.06], [3.05, 1.51, 8.35], [6.23, 6.79, 0.1], [5.47, 4.32, 7.8], [5.16, 9.93, 7.24]]}}, "density": {"method": "The volume that VASP's r²SCAN+rVV10 gave after the learned potential's quench.", "known_error": "It was 4% from the measured density (root mean square) in 45 oxide glasses and dense films.", "g_per_cm3": 6.54}, "thermal_conductivity": {"method": "Calculated by the harmonic theory of Allen and Feldman, in r²SCAN+rVV10 without spin, by our plane-wave PAW DFT code. That relaxed the cell's atoms again at its volume, to 0.003 eV/Å, and found its force constants by perturbation theory, at 500 eV and Γ. They were interpolated to 4×4×4 wavevectors, with the long-ranged forces of the Born charges. A mode's diffusivity sums its couplings to the others by the heat flux, and we gave that sum's delta function a Gaussian's standard deviation of 1.1 meV, which is four spacings of the lower half of the modes. The modes have Bose–Einstein statistics, and the structure is frozen at every temperature. Anharmonicity, the long free paths of sound waves, any electrons' heat and a film's interfaces are left out.", "known_error": "It usually reads low, and it failed its check on films. For about 55 bulk oxide glasses at room temperature, it gave a median 0.8 of the measured value, and 0.65 to 1.1 for eight in ten. About a quarter of those were measured as diffusivities, which we multiplied by our own heat capacities. For 19 oxide and nitride films the median was 0.8 too, but that range was 0.5 to 1.6, and it predicted the changes between one laboratory's films no better than assuming none. In–Zn and In–Ga–Zn oxides read 0.45 to 0.75, and no oxide of Hf or Zr could be checked. Other temperatures are nearly unchecked, and the cold values can be much lower still, as Si₃N₄'s was at 100 K.", "at_300_k_w_per_m_k": 0.85, "along_x_y_and_z_at_300_k_w_per_m_k": [0.837, 0.826, 0.887], "by_temperature_w_per_m_k": {"100 K": 0.457, "150 K": 0.612, "200 K": 0.721, "250 K": 0.797, "300 K": 0.85, "400 K": 0.915, "500 K": 0.95, "600 K": 0.972}}, "dielectric_response": {"method": "Perturbation theory in r²SCAN+rVV10 by our DFT code, on a shifted 2×2×2 mesh, with the ions' part from the harmonic modes at Γ. One soft mode can dominate that part in a cell.", "known_error": "These weren't themselves checked against measurements. In 356 oxide cells both constants were a median 2% above those of a method in VASP, whose static constant erred by about 25% against measured oxides. That one was 1.6 to 1.8 times too high for five of nine films with much La or Zr, and only 0.4 to 0.6 of the four highest measured constants, those of Nb₂O₅, SrTa₂O₆, LaLuO₃ and a bismuth borate.", "electronic_dielectric_constant": 4.25, "static_dielectric_constant": 18.3, "mean_born_charges_e": {"Ga": 3.07, "In": 3.36, "O": -2.09, "Sn": 4.09}}, "run_times": ["r²SCAN+rVV10 relaxation, perturbation theory with a field and Allen–Feldman sums in our DFT code (96 atoms): 643 s on 16 vCPUs (AMD EPYC)."]}